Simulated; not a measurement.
{"formula": "V2RhGa", "space_group": "Pmmn", "property": "altermagnetism and spin splitting", "method": {"name": "r²SCAN", "program": "dft", "known_error": "Its classing of a given order agreed with a second analysis for all 137 antiferromagnets in our tests, so it is as sure as the calculated order and structure."}, "notes": ["The remaining notes are on the crystal's structure and ground state.", "r²SCAN can give a metal moments that are too large, or that the real one lacks, and can choose the wrong order."], "caution": "The crystal's structure or ground state is in some doubt; see the notes after the results.", "values": {"is_altermagnet": false, "largest_spin_moment_within_a_sphere_μB": 1.19, "best_other_order_less_best_altermagnet_meV_per_magnetic_atom": -4.4}, "structure": {"origin_choice": 2, "cell": {"a": 4.383, "b": 5.121, "c": 4.892}, "sites": [["V", "4e", 0.25, 0.5063, 0.1508], ["Rh", "2a", 0.25, 0.25, 0.6461], ["Ga", "2b", 0.25, 0.75, 0.653]], "relaxed_in": "r²SCAN", "starting_structure": "a calculated one from the Alexandria database"}, "ground_state": {"method": "r²SCAN", "program": "dft", "energy_above_hull_meV_per_atom": 48, "magnetic_order": "antiferromagnetic"}, "notes_on_the_results": {"notes": ["In the calculated order, spins are opposed in all of the V–V pairs at 2.50 Å and in all at 2.63 Å. The real crystal's pattern can be another.", "It isn't an altermagnet, since a translation takes one spin's atoms to the other's, which makes the two spins' bands the same at every k-point. Of the orders that were searched, the best altermagnet lies 4.4 meV per V higher. That compares the best order of each sort on the structure and k-points of the search's rougher runs, and so leaves out what each gains by relaxing.", "The remaining notes are on the crystal's structure and ground state.", "In its magnetic order, a distortion shifts atoms by up to 0.01 Å, which is averaged out in the structure that is given."]}}